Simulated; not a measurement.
{"what": "Modifying a surface, as before an etch: H replaced by F, on Ge(111), with one H on each top Ge atom", "coverage": "6 exchanges in the cell, which is 4.8 per nm², or 2/3 for each (1×1) cell of the unreconstructed face", "series": "The coverage changes, through 1, 3, 6 and 9 in the cell.", "method": "Plane-wave PAW DFT in our DFT code, with a smooth cutoff centred on 570 eV, a Γ-centred 3×3 mesh, a dipole correction, and Gaussian smearing of 0.02 eV, extrapolated to zero. Slabs and gases were relaxed in r²SCAN+rVV10. RPBE, rev-vdW-DF2 and HSE06 are single points on the r²SCAN+rVV10 structures and lattice, and of those only rev-vdW-DF2 has dispersion. The cell keeps the untreated lattice, so a modified layer can be strained. Energies have no zero-point, thermal or spin–orbit terms, and none is a barrier. Each slab's energy had a search for lower electronic states, spin-polarised ones included (a lighter one in HSE06). Each gas is the lowest of a few shapes, in each functional's own lowest spin, which needn't be the measured ground state.", "starting_surface": "Ge₅₄H₁₈, over 124.7 Å². The slab was cut from the bulk crystal, with 3 bilayers and an H-capped back. The lowest bilayer and its H are held.", "search": "Basin hopping with short anneals, on the learned potentials PET-MAD-XS and PET-MAD-S (1.6), which have no spin, tried 9,651 structures, with the added atoms on the surface, in its bonds and beneath it. The lowest structures on like materials, at a lower coverage (repeated at other sites) and with other added elements were also tried here, first on a learned potential. The surface's own atoms could move, but none was added or lost beyond the exchange, which fixes only the net composition. A structure didn't count if a molecule had come off (but for a hydride that hydrogen bonds hold), if two like added atoms had bonded, if one lay among the held atoms, or if it stood over 6 Å above the starting top. DFT calculated 16 of them and relaxed 6, with PET-MAD-S choosing the optimiser's steps. The lowest in this cell needn't be the real surface's form, nor one that it can reach.", "known_errors": "This kind's check against measurements passed for structures, and missed for energies and levels. In r²SCAN+rVV10, 25 bond lengths of adatoms on metals, Si and Ge were off by a mean 1.3% (0.03 Å), and the commonest site was right in all 30 layers, though for I on Ni(100) the lowest structure was a rebuilt one, and not the measured overlayer. It overbound H, O, Cl and I on metals by a mean 12% of the bond to the free atom (0.41 eV in 14 cases, against a mark of 8%), and by 28% in the four with a halogen. On those 14, rev-vdW-DF2 erred by 12% and RPBE by 5%. They take the lowest calculated coverage, which can be below the measured one. In r²SCAN+rVV10, eight changes of a work function, ionisation energy or electron affinity were off by a mean 38% (0.51 eV, against a mark of 25%), and 11 of 12 measured signs were right. The largest error was 87% (2.6 eV), for O on diamond, where the search found a rebuilt layer that the real surface needn't have. No binding energy was checked on a semiconductor. Against nine measured enthalpies of reactions among main-group gases, the bare electronic energies were off by a mean 2% (0.16 eV) in r²SCAN+rVV10, 8% in RPBE, 5% in rev-vdW-DF2 and 2% in HSE06. Against four of tungsten's fluorides, which also lack spin–orbit coupling, r²SCAN+rVV10 overbound by a mean 7% (0.9 eV). Removal energies haven't been checked against measurements, and aren't etch rates. They can jump by several eV between coverages, with how well the hole heals. Of about 1,600 whose remaining atoms another calculation also reached, a fifth were over 10% lower with the rest in its lowest known form. RPBE's removal energies can be far below the others'. In one test each on Si, TiN and HfO₂, relaxing the slabs in RPBE at its own volume raised them by 1, 5 and 19% (up to 0.65 eV), which closed under a fifth of that difference. A second search, twice as hard and from another seed, ended over 0.05 eV a cell above or below the first in 3 of 78 plain overlayers, and in 33 of 76 rebuilt layers. Those 33 differed by a median 3% of the mean reaction energy (0.04 eV), and four by over 10%. On the same structures and one k-point, VASP differed from our DFT code by a mean 0.7% in both 173 reaction energies (0.01 eV) and 100 removal energies (0.03 eV).", "lowest_structure_in_r²SCAN+rVV10": "The added atoms lie on the surface, and break none of its back bonds.", "reaction_energies_eV (negative is downhill)": [{"reaction": "H(surface) + HF(g) → F(surface) + H₂(g)", "mean_from_the_starting_surface": {"r²SCAN+rVV10": -0.34, "RPBE": -0.25, "rev-vdW-DF2": -0.35, "HSE06": -0.14}, "methods_on_its_sign": "they agree", "mean_from_3_to_6_in_the_cell": {"r²SCAN+rVV10": -0.29, "RPBE": -0.19, "rev-vdW-DF2": -0.29, "HSE06": -0.08}}, {"reaction": "H(surface) + 1/2 F₂(g) → F(surface) + 1/2 H₂(g)", "mean_from_the_starting_surface": {"r²SCAN+rVV10": -3.16, "RPBE": -2.95, "rev-vdW-DF2": -3.06, "HSE06": -3.05}, "methods_on_its_sign": "they agree"}], "taking_off_an_atom": {"about": "The energy to take one atom of the surface into the gas, alone or with ligands from within 5 Å. PET-MAD-S ranked up to 12 unlike atoms that have enough within that reach, mostly with only their own and the nearest others, and DFT relaxed what the easiest of those left behind. That had no further search, so each value is an upper bound on its reaction's energy in this cell. A lone atom was taken from a modified site. Bonds and moves are net changes, since a like atom can drop into the hole. Only these products were tried.", "from_this_surface": [{"leaves_as": "GeF(g)", "its_unpaired_electrons_in_r²SCAN+rVV10": 1, "energy_eV": {"r²SCAN+rVV10": 4.7, "RPBE": 3.19, "rev-vdW-DF2": 3.73, "HSE06": 4.55}, "methods_on_the_sign": "they agree", "bonds_cut": {"Ge–Ge": 3}, "its_ligands": "It had 1 of its 1 ligand already.", "atoms_tried": 3, "largest_move_of_the_rest_Å": 0.26, "doubts": ["Some of these results are doubtful; see the notes after them."], "notes_on_the_results": {"doubts": ["It has little or no gap in r²SCAN+rVV10, and the mesh was chosen for a slab with one.", "In HSE06 the program warned of: unconfirmed state."]}}, {"leaves_as": "GeF₂(g)", "its_unpaired_electrons_in_r²SCAN+rVV10": 0, "energy_eV": {"r²SCAN+rVV10": 3.44, "RPBE": 1.79, "rev-vdW-DF2": 2.25, "HSE06": 3.26}, "methods_on_the_sign": "they agree", "bonds_cut": {"Ge–Ge": 3, "Ge–F": 1}, "its_ligands": "It had 1 of its 2 ligands, and took 1 from other atoms.", "atoms_tried": 3, "largest_move_of_the_rest_Å": 0.51, "doubts": ["Some of these results are doubtful; see the notes after them."], "notes_on_the_results": {"doubts": ["It has little or no gap in r²SCAN+rVV10, and the mesh was chosen for a slab with one."]}}, {"leaves_as": "GeF₄(g)", "its_unpaired_electrons_in_r²SCAN+rVV10": 0, "energy_eV": {"r²SCAN+rVV10": 4.58, "RPBE": 2.93, "rev-vdW-DF2": 3.5, "HSE06": 4.31}, "methods_on_the_sign": "they agree", "bonds_cut": {"Ge–Ge": 3, "Ge–F": 3}, "its_ligands": "It had 1 of its 4 ligands, and took 3 from other atoms.", "atoms_tried": 2, "largest_move_of_the_rest_Å": 0.66, "doubts": ["Some of these results are doubtful; see the notes after them."], "notes_on_the_results": {"doubts": ["It has little or no gap in r²SCAN+rVV10, and the mesh was chosen for a slab with one.", "In HSE06 the program warned of: unconfirmed state."]}}], "from_the_starting_surface": [{"leaves_as": "GeH(g)", "its_unpaired_electrons_in_r²SCAN+rVV10": 1, "energy_eV": {"r²SCAN+rVV10": 5.63, "RPBE": 4.2, "rev-vdW-DF2": 4.74, "HSE06": 5.51}, "methods_on_the_sign": "they agree", "bonds_cut": {"Ge–Ge": 3}, "its_ligands": "It had 1 of its 1 ligand already.", "atoms_tried": 2, "largest_move_of_the_rest_Å": 0.19, "doubts": ["Some of these results are doubtful; see the notes after them."], "notes_on_the_results": {"doubts": ["It has little or no gap in r²SCAN+rVV10, and the mesh was chosen for a slab with one."]}}]}, "the_modified_layer": {"about": "All in r²SCAN+rVV10, as means over each group. For the surface's own atoms, two numbers are the values before and after the modification. Bonds are judged by distance. A back bond joins two of the starting surface's atoms, other than H and terminal groups, and counts as broken once it's 25% longer or another atom has gone into it. ICOHP (more negative for a stronger covalent bond, and not a bond energy) and the bond order ICOBI come from our DFT code's own, still provisional projection, and compare only between bonds of the same elements. Bader's charges are left out where their basins are in doubt. Löwdin's depend on the projection, and show only trends.", "added_atoms": [{"atoms": "6 F, bonded to 1 Ge", "height_over_those_Å": 1.75, "Bader_charge_e": -0.7, "Löwdin_charge_e": -0.47, "F–Ge": {"length_Å": 1.748, "ICOHP_eV": -6.85, "ICOBI": 0.67}}], "lowest_and_highest_added_atom_over_the_starting_top_Å": [0.15, 0.15], "mean_distance_to_the_nearest_like_added_atom_Å": {"F": 4.0}, "the_surface's_atoms": [{"atoms": "6 Ge, bonded to 1 F of the added atoms", "rise_Å": -0.06, "Bader_charge_e": [0.31, 0.7], "change_of_Löwdin_charge_e": 0.52, "back_bonds_an_atom": {"before": 3.0, "kept": 3.0}, "kept_back_bonds": {"to": "Ge", "length_Å": [2.438, 2.433], "ICOHP_eV": [-5.29, -5.41], "ICOBI": [0.904, 0.865]}}], "broken_back_bonds_in_the_cell": 0}, "levels_eV": {"about": "The edges are the highest filled and lowest empty levels on the mesh, from the vacuum over the top face. The whole slab's are often states of its untreated back, so the upper half's take only levels with a third or more of their weight above about the starting slab's middle, and can jump by 1 eV or more as a level crosses that share. They are a thin slab's, which may be surface states, and aren't the bulk's ionisation energy or electron affinity.", "edges": {"r²SCAN+rVV10": {"before": {"whole_slab": [-4.54, -3.73], "upper_half": [-4.54, -3.73]}, "after": {"whole_slab": [-6.32, -5.59], "upper_half": [-6.32, -5.59]}}, "HSE06": {"before": {"whole_slab": [-4.7, -3.52], "upper_half": [-4.7, -3.52]}, "after": {"whole_slab": [-6.58, -5.47], "upper_half": [-6.58, -5.47]}}}, "rise_of_the_vacuum_level_over_the_held_atoms'_potential": {"r²SCAN+rVV10": 1.86, "RPBE": 1.75, "rev-vdW-DF2": 1.78, "HSE06": 1.95}}, "other_structures": {"others_that_r²SCAN+rVV10_relaxed_to_within_0.01_to_0.2_eV_a_cell": 2, "some_with_other_sites_or_bonds (which needn't be the next lowest)": [{"r²SCAN+rVV10_energy_above_this_one_eV_a_cell": 0.44, "added_atoms": "6 F bonded to 1 Ge. Broken bonds of the surface's own: 9. New ones: 9."}]}, "structure": {"about": "Relaxed in r²SCAN+rVV10, in Cartesian Å, and without its 45 deepest atoms.", "cell": [[12.0, 0.0, 0.0], [-6.0, 10.392, 0.0], [0.0, 0.0, 30.0]], "added": ["F 10.00 3.46 12.52", "F 6.00 3.46 12.52", "F 4.00 6.93 12.52", "F -2.00 10.39 12.52", "F 0.00 6.93 12.52", "F 0.00 0.00 12.52"], "others": ["H -4.00 6.93 12.43", "H 2.00 3.46 12.43", "H 2.00 10.39 12.43", "Ge 2.00 10.39 10.90", "Ge -4.00 6.93 10.90", "Ge 2.00 3.46 10.90", "Ge 4.00 6.93 10.77", "Ge 6.00 3.46 10.77", "Ge -6.00 10.39 10.77", "Ge -2.00 3.46 10.77", "Ge 0.00 6.93 10.77", "Ge -2.00 10.39 10.77", "Ge 0.03 4.60 10.06", "Ge 6.03 1.14 10.06", "Ge 6.03 8.07 10.06", "Ge 3.97 4.60 10.06", "Ge 9.97 1.14 10.06", "Ge -2.03 8.07 10.06", "Ge 2.00 8.12 10.06", "Ge 8.00 4.65 10.06", "Ge 2.00 1.19 10.06"]}, "run_times": ["r²SCAN+rVV10 relaxation of the starting surface in our DFT code, with other functionals' single points (72 atoms): 608 s on 16 vCPUs (AMD EPYC).", "r²SCAN+rVV10 relaxations of a gas in our DFT code, with other functionals' single points, 7 runs (2 to 5 atoms): 29 to 1,851 s each on 8 vCPUs (AMD EPYC).", "relaxations with the treatment undone, on the learned potential PET-MAD-S (1.6): 50 s on 16 vCPUs (Intel Xeon).", "r²SCAN+rVV10 relaxations of the surfaces that products leave behind, in our DFT code, with other functionals' single points (70 atoms): 3,005 s on 16 vCPUs (AMD EPYC).", "HSE06 single points in our DFT code, from r²SCAN+rVV10's states (70 atoms): 98 s on one H200.", "a look for atoms to remove, on the learned potential PET-MAD-S (1.6): 20 s on 16 vCPUs (Intel Xeon).", "basin hopping on the learned potentials PET-MAD-XS and PET-MAD-S (1.6), 2 runs (72 atoms): 794 to 812 s each on 16 vCPUs (AMD EPYC, Intel Xeon).", "r²SCAN+rVV10 relaxations of a coverage's candidates in our DFT code, with other functionals' single points (72 atoms): 7,582 s on 16 vCPUs (Intel Xeon).", "relaxations with a learned potential, and not DFT, 4 runs (72 atoms): 1 s each on one shared H100.", "r²SCAN+rVV10 relaxations of the surfaces that products leave behind, in our DFT code, with other functionals' single points (67 atoms): 9,178 s on 32 vCPUs (AMD EPYC).", "HSE06 single points in our DFT code, from r²SCAN+rVV10's states (70 atoms): 217 s on one H100.", "a look for atoms to remove, on the learned potential PET-MAD-S (1.6): 26 s on 32 vCPUs (AMD EPYC 9755)."]}